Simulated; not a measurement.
{"material": "YSn3", "structure_type": "space group Pm-3m", "space_group": "Pm-3m (221)", "method": "Plane-wave PAW DFT, on a perfect, fully ordered crystal. r²SCAN, PBEsol and RPBE each relaxed it at 0 K within its space group, and searched its primitive cell for a lower electronic or magnetic state. Each keeps its own lattice. The main method is r²SCAN, whose lattice and moments any further method takes, with no such search. Spin–orbit coupling is left out unless it's named. The linearised Boltzmann equation was solved with harmonic phonons and their couplings from density-functional perturbation theory. It leaves out thermal expansion, anharmonicity, defects, and scattering by other electrons or by spins. A mean resistivity is that of the mean conductivity. A mean free path is the Fermi surface's ρλ over the resistivity, unless it's weighted by the current.", "lab_check": "This method missed its lab check. At room temperature the main method differed from the measured phonon-limited resistivities of 10 compounds by a factor of 1.6 on average (7 too low). Studies of one compound can differ by 70%. It differed from 16 less certain values, most of which include defects' resistance, by a factor of 1.9 on average (15 too low).", "conventional_cell_by_method": {"r²SCAN": {"a_A": 4.6965}, "PBEsol": {"a_A": 4.6454}, "RPBE": {"a_A": 4.7708}}, "primitive_cell_in_r²SCAN": {"vectors_A": [[4.6965, 0.0, 0.0], [0.0, 4.6965, 0.0], [0.0, 0.0, 4.6965]], "fractional_sites": [["Y", 0.0, 0.0, 0.0], ["Sn", 0.0, 0.5, 0.5], ["Sn", 0.5, 0.0, 0.5], ["Sn", 0.5, 0.5, 0.0]]}, "doubts": ["Some of these results are doubtful; see the notes after them."], "by_method": {"r²SCAN": {"resistivity_uohm_cm": {"295 K": 28.0, "373 K": 35.2, "673 K": 61.8}, "at_295_K": {"mean_free_path_nm": 3.24, "current_weighted_mean_free_path_nm": 3.54}, "on_the_0_K_Fermi_surface": {"electron_phonon_coupling": 1.33, "transport_coupling": 1.45, "log_mean_phonon_meV": 6.94, "squared_plasma_energy_eV2": 59.5}}, "PBEsol": {"resistivity_uohm_cm": {"295 K": 21.3, "373 K": 27.0, "673 K": 48.9}, "at_295_K": {"mean_free_path_nm": 4.25, "current_weighted_mean_free_path_nm": 4.67}, "on_the_0_K_Fermi_surface": {"electron_phonon_coupling": 0.994, "transport_coupling": 1.03, "log_mean_phonon_meV": 8.16, "squared_plasma_energy_eV2": 56.4}}, "RPBE": {"resistivity_uohm_cm": {"295 K": 26.0, "373 K": 33.0, "673 K": 59.4}, "at_295_K": {"mean_free_path_nm": 3.68, "current_weighted_mean_free_path_nm": 4.05}, "on_the_0_K_Fermi_surface": {"electron_phonon_coupling": 1.11, "transport_coupling": 1.14, "log_mean_phonon_meV": 7.18, "squared_plasma_energy_eV2": 51.4}}, "r²SCAN with spin–orbit coupling": {"resistivity_uohm_cm": {"295 K": 33.7, "373 K": 41.9, "673 K": 71.5}, "at_295_K": {"mean_free_path_nm": 2.83, "current_weighted_mean_free_path_nm": 3.13}, "on_the_0_K_Fermi_surface": {"electron_phonon_coupling": 1.47, "transport_coupling": 1.59, "log_mean_phonon_meV": 6.78, "squared_plasma_energy_eV2": 53.3}}}, "mean_resistivity_at_295_K": {"range_across_methods_as_percent_of_their_mean": 45.0, "over_copper's_in_the_same_functional": {"r²SCAN": 16.9, "PBEsol": 13.2, "RPBE": 14.0, "r²SCAN with spin–orbit coupling": 20.3}}, "convergence_in_r²SCAN_at_295_K": {"meshes": {"electrons": [12, 12, 12], "phonons": [3, 3, 3], "scattering": [12, 12, 12]}, "compared_with": "only a scattering mesh of half the divisions", "largest_change_of_the_resistivity_along_an_axis_percent": 0.8}, "notes_on_the_results": {"doubts": ["In r²SCAN, PBEsol, RPBE and r²SCAN with spin–orbit coupling the program warned that its phonons hadn't converged with their meshes.", "By 673 K its mean free path is as short as 1.4 nm, or a few atomic spacings, where the Boltzmann equation is unreliable."]}, "run_times": ["r²SCAN relaxation of the crystal, with a search for lower electronic states, in the DFT code (4 atoms): 20 s on 32 vCPUs (AMD EPYC).", "PBEsol relaxation of the crystal, with a search for lower electronic states, in the DFT code (4 atoms): 14 s on 32 vCPUs (AMD EPYC).", "RPBE relaxation of the crystal, with a search for lower electronic states, in the DFT code (4 atoms): 17 s on 32 vCPUs (AMD EPYC).", "r²SCAN phonons and phonon-limited resistivity, in the DFT code, 2 runs (4 atoms): 397 to 444 s each on 32 vCPUs (Intel Xeon).", "PBEsol phonons and phonon-limited resistivity, in the DFT code, 2 runs (4 atoms): 270 to 303 s each on 32 vCPUs (AMD EPYC 9755, Intel Xeon).", "RPBE phonons and phonon-limited resistivity, in the DFT code, 2 runs (4 atoms): 100 to 149 s each on 32 vCPUs (AMD EPYC, Intel Xeon).", "r²SCAN with spin–orbit coupling phonons and phonon-limited resistivity, in the DFT code, 2 runs (4 atoms): 880 to 1,098 s each on 32 vCPUs (AMD EPYC)."]}